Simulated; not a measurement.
{"fragment": "Al(CH3)F", "formula": "AlCH3F", "face": "CoAl(110)", "about": "Part of a network of reactions for the thermal atomic layer deposition of CoAl on itself. The slab was cut from the crystal at rev-vdW-DF2's lattice (a = 2.839 Å), and is 6.2 Å thick, with its lowest 50% of atoms held and Al and Co outermost. It's the face that NiAl and RhAl have lowest in rev-vdW-DF2, and its surface energy is 5% above that of CoAl's own lowest, (210), at the middle of the film's range of chemical potentials. In rev-vdW-DF2's tests of this slab with Cl, CO and an adatom, a finer k-mesh than the energies' moved an energy of adsorption by up to 0.02 eV (0.8%), a wider cell (where the site was the same) by 0.006 eV (0.3%), and more held layers by 0.04 eV (1.9%), where the percentages are of those energies' mean size. The clean slab has no moment in rev-vdW-DF2, but r²SCAN+rVV10 has a magnetic state that is 41 meV an atom lower, which isn't used.", "method": "Plane-wave PAW DFT. rev-vdW-DF2 made the structures and vibrations, from starts that learned potentials proposed, and r²SCAN+rVV10, optB88-vdW and RPBE are single points on those structures. optB88-vdW is close kin to rev-vdW-DF2, so their agreement shows little, and RPBE has no dispersion, so it binds large fragments too weakly. A star marks what is adsorbed. Each fragment is alone in its cell on a clean face, where a film that grows is crowded and rough. Energies are electronic, with no zero-point energy unless they say so. The slab is Al32Co32, with its lowest 32 atoms held, in a cell of 0.91 nm² by 25 Å, with a dipole correction. Its k-mesh is 2×2 shifted for structures and 3×3 shifted for energies, which are extrapolated from a Gaussian smearing of 0.2 eV. Each energy had a search for lower electronic states. rev-vdW-DF2's also tested for a magnet, and the other methods have spin only where it found one. Free molecules and solids were relaxed in rev-vdW-DF2 too, in cells and meshes of their own, and each method has one cutoff for them and the slab. Atoms count as bonded within 1.22 times the sum of their covalent radii plus 0.1 Å, and hollows of different stacking aren't told apart. Wavenumbers are with the slab held still, so by the reduced mass the stretch of a bond to one of its atoms is too low, by up to about half where that atom is much the lighter.", "search": "The learned potential PET-MAD relaxed 112 starts, which were made by docking it at random sites. It then tried 64 changes to the lowest. Another learned potential relaxed 144 more starts. DFT relaxed 5 of the proposed structures.", "known_errors": ["Against 9 binding energies of H, O and small molecules on Ru, Rh and Ir, derived from measurements, the mean absolute error was 0.33 eV (29% of the mean size) in rev-vdW-DF2, 0.49 (43%) in r²SCAN+rVV10, 0.33 (29%) in optB88-vdW and 0.29 (25%) in RPBE. In rev-vdW-DF2, all of them were too strong. RPBE's error is mostly that of NH₃ and two alkanes, which it binds too weakly or not at all. In rev-vdW-DF2, 7 differences between them of over 0.2 eV (0.61 on average) were 25% off, and 100% had the right sign. So rev-vdW-DF2 missed our pass mark (0.2 eV and 25%, with differences under 50% off and 85% right in sign). Trends between faces are barely tested. No measured case had a halogen, a precursor or a large ligand, or was on Mo or a compound.", "In all 26 whole reactions that were checked against tabulated enthalpies (of metal halides, carbonyls and RuO₄), all four methods put the way from the gaseous precursor to the film too far uphill, by a mean 1.6 to 1.9 eV a molecule (47% to 57% of the mean size). Their spread doesn't show this error, and how it's shared among the steps is unknown.", "A random 75 early fragments were searched again, about three times as hard and from another seed. In rev-vdW-DF2 that found a state over 0.1 eV lower (3% of a mean formation energy) in 6 of them, by at most 0.8 eV. The larger ones among them had had about 50 to 65 starts on PET-MAD, where later ones have 112."], "first_starts_that_became_something_else_on_PET-MAD": {"AlF* + CH3*": 5}, "formation_energy_eV": {"reaction": "Al(solid) + CH4(g) + HF(g) → Al(CH3)F* + H2(g)", "rev-vdW-DF2": -2.32, "r²SCAN+rVV10": -2.4, "optB88-vdW": -2.53, "RPBE": -1.71, "range": "0.82 eV, 37% of their mean size (0.21 eV without RPBE)", "signs": "agree"}, "in_rev-vdW-DF2": {"bonded": "Al to 2 Al and 2 Co; F to 1 Al", "bonds_to_the_slab_Å": {"Al1–Co(s)": [2.48, 2.48], "Al1–Al(s)": [2.7, 2.86], "F6–Al(s)": [1.95]}, "own_bonds_Å": {"Al1–C2": 1.95, "C2–H3": 1.1, "C2–H4": 1.1, "C2–H5": 1.1, "Al1–F6": 1.82}, "bader_charge_e": 0.25, "bader_charges_e": {"Al1": 1.92, "C2": -0.73, "H3": 0.01, "H4": 0.01, "H5": 0.0, "F6": -0.96}, "work_function_eV": {"clean": 5.0, "with_it": 4.97}, "d_band_centre_of_the_bonded_atoms_when_clean_eV": -0.72, "largest_move_of_a_slab_atom_Å": 0.19, "wavenumbers_cm-1": "46 71 84 93 134 163 211 291 498 611 647 663 1171 1391 1396 2930 3006 3014", "poses_and_their_eV_above_it_on_the_structures_mesh": [["Al to 2 Al and 2 Co; F to 1 Al", 0.0], ["Al to 2 Al and 2 Co; C to 1 Co", 0.3], ["Al to 2 Al and 2 Co", 0.32]], "structure_Å": "Al1 0.00 0.00 1.88; C2 -0.72 0.50 3.62; H3 0.03 1.05 4.21; H4 -1.00 -0.39 4.20; H5 -1.61 1.14 3.53; F6 1.48 -1.04 2.09; Al(s) -1.71 1.21 -0.07; Al(s) 1.70 -1.19 0.16; Co(s) 0.77 1.16 -0.18; Co(s) -0.83 -1.10 -0.18"}, "run_times": ["a search for a fragment's poses with the learned potential PET-MAD (70 atoms): 313 s on 16 vCPUs (AMD EPYC).", "relaxations with a learned potential, and not DFT (70 atoms): 27 s on one shared H100.", "rev-vdW-DF2 relaxation of a slab, 6 runs (64 to 70 atoms): 17 to 117 s each on 16 vCPUs (AMD EPYC, Intel Xeon).", "rev-vdW-DF2 single point on a slab, with a search for lower electronic states, 3 runs (64 to 70 atoms): 11 to 424 s each on 16 vCPUs (AMD EPYC, Intel Xeon).", "r²SCAN+rVV10 single point on a slab, with a search for lower electronic states, 2 runs (64 to 70 atoms): 66 to 297 s each on 16 vCPUs (AMD EPYC, Intel Xeon).", "optB88-vdW single point on a slab, with a search for lower electronic states, 2 runs (64 to 70 atoms): 23 to 33 s each on 16 vCPUs (AMD EPYC).", "RPBE single point on a slab, with a search for lower electronic states, 2 runs (64 to 70 atoms): 18 to 44 s each on 16 vCPUs (AMD EPYC, Intel Xeon).", "rev-vdW-DF2 force constants of an adsorbate by finite differences in the DFT code (70 atoms): 293 s on 16 vCPUs (AMD EPYC)."]}